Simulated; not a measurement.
{"formula": "Cs3TlFe2Cl8", "space_group": "C2", "property": "effective masses", "method": {"name": "r²SCAN+U+rVV10 without spin–orbit coupling or phonons, as the bare bands' conductivity masses, averaged over each edge's carriers at 300 K", "program": "The DFT code and BoltzTraP2 26.3.1"}, "notes": ["A carrier's mass is the harmonic mean over directions.", "The distance to the next band is the least at one k-point, among the states within 0.1 eV of the edge.", "Spin–orbit coupling on its heavy atoms can change the masses markedly.", "The moments are held in their order, which a real crystal may have lost at 300 K. Another order, even of nearly the same energy, can halve or double a heavy mass.", "Values are capped at 50 mₑ. A heavier mass is only rough, and the interpolation's noise can make it far too light.", "These masses can depend strongly on the U, and with the same U two codes differed by a quarter in one of our tests. Real carriers in such a crystal may hop as small polarons, which are left out.", "Coordinates of k are in the reciprocal axes of the conventional cell.", "The remaining notes are on the crystal's structure and ground state.", "In our tests on five chlorides and bromides, the gap in r²SCAN with a U was up to 1.5 eV too narrow.", "r²SCAN+U+rVV10 can choose the wrong magnetic order, or give one to a crystal that really has none.", "With a U, an order of the d orbitals can distort a crystal far more than it really does."], "caution": "Some of these results are doubtful; see the notes after them.", "values": {"electron_mass_mₑ": 12, "electron_masses_by_direction_mₑ": {"at 6° from a": 8.2, "along b": 11, "at 6° from the normal to the ab plane": 21}, "electron_density_of_states_mass_mₑ": 5.7, "effective_density_of_conduction_states_at_300_K_per_cm3": 3.4e+20, "conduction_bottom_at": "zone-boundary point k = (0.5, 0.5, 0)", "distance_to_the_next_conduction_band_of_its_spin_eV": 0.08, "hole_mass_mₑ": 40, "hole_masses_by_direction_mₑ": {"along a": 19, "along b": "over 50", "normal to the ab plane": "over 50"}, "hole_density_of_states_mass_mₑ": 16, "effective_density_of_valence_states_at_300_K_per_cm3": 1.6e+21, "valence_top_at": "zone-boundary point k = (1, 0, 0)", "distance_to_the_next_valence_band_of_its_spin_eV": 0.73}, "structure": {"cell": {"a": 12.868, "b": 7.475, "c": 9.431, "beta": 91.54}, "sites": [["Cs", "2a", 0, 0, 0], ["Cs", "4c", 0.1762, 0.5542, 0.3417], ["Tl", "2b", 0, 0.1107, 0.5], ["Fe", "4c", 0.1676, 0.574, 0.813], ["Cl", "4c", 0.0494, 0.3475, 0.7779], ["Cl", "4c", 0.0822, 0.801, 0.6745], ["Cl", "4c", 0.1878, 0.0205, 0.3269], ["Cl", "4c", 0.2244, 0.7239, 0.0106]], "relaxed_in": "r²SCAN+U+rVV10 (U = 2.5 eV on Fe)", "starting_structure": "a calculated one from the Alexandria database"}, "ground_state": {"method": "r²SCAN+U+rVV10", "program": "dft", "energy_above_hull_meV_per_atom": 58, "magnetic_order": "antiferromagnetic"}, "notes_on_the_results": {"notes": ["Holes, whose edge lies at the zone-boundary point k = (1, 0, 0): 19.1 mₑ along a, 55 along b and 240 normal to the ab plane, with a harmonic mean of 40.2. Their density-of-states mass, with all bands and valleys, is 15.9 mₑ. At the edge's own wavevector, the next band of its spin lies 0.87 eV lower. Among the states within 0.1 eV of the edge, that vertical distance falls to about 0.73 eV.", "HSE06 puts the valence top at zone-boundary point k = (1, 0, −0.5), so the holes' masses may differ from these.", "The remaining notes are on the crystal's structure and ground state.", "The crystal's relaxation moved far from the starting structure.", "The crystal's relaxation began in space group P-3m1 with 14 atoms in the primitive cell, and didn't keep that symmetry."], "on_the_method": {"known_error": "We have no test on magnets or on bands as narrow as its electrons' and holes', whose masses depend strongly on the functional and the U, and whose real carriers often hop as small polarons."}}, "run_times": {"this_property": ["r²SCAN+U+rVV10 single point with band energies, 5 runs (14 atoms, 84 k-points, spin-polarised): from 49 s (bands at 1 k-point) to 4.3 min (bands at 320 k-points) on 16 vCPUs (Intel Xeon), summing to 12 min.", "BoltzTraP2, band interpolation and Boltzmann transport (14 atoms, 8 bands, 145 irreducible k-points): 5 s on 4 vCPUs (AMD EPYC).", "Together these used 3.2 vCPU-hours."]}}